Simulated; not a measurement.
{"formula": "BaAu3Al2", "space_group": "Cmcm", "property": "Bader charges", "method": {"name": "r²SCAN, with Bader's analysis of the density", "program": "our DFT code", "known_error": "In our tests on over 100 crystals, our DFT code's and VASP's mean charges of an element differed by 0.01 e in the median, and by about 0.3 e at most, in perchlorates, where our DFT code's match a calculation with all the electrons."}, "notes": ["Sites are numbered by element in the order of the structure's list, and are given only where an element's atoms differ by 0.05 e or more.", "A Bader charge is not an oxidation state: in a salt it's usually smaller, and in an alloy it also counts how the atoms share the space.", "Our own script averages the atoms' charges, and gives any maximum of the density on a bond between two like atoms of a non-metal or metalloid to those atoms.", "Electrons between the atoms, as in an electride, count as an atom's unless the density has a maximum there.", "The values leave out spin–orbit coupling."], "values": {"mean_charges_e": {"Ba": 1.34, "Au": -1.65, "Al": 1.81}, "charges_of_unlike_sites_e": {"Au1": -1.61, "Au2": -1.68}, "mean_basin_volumes_Å3": {"Ba": 26.8, "Au": 29.4, "Al": 7.7}}, "structure": {"cell": {"a": 11.115, "b": 8.397, "c": 5.591}, "sites": [["Ba", "4c", 0, 0.1689, 0.25], ["Au", "4c", 0, 0.5759, 0.25], ["Au", "8g", 0.197, 0.7907, 0.25], ["Al", "8e", 0.3054, 0, 0]], "relaxed_in": "r²SCAN", "starting_structure": "a calculated one from the Alexandria database"}, "ground_state": {"method": "r²SCAN", "program": "our DFT code", "energy_above_hull_meV_per_atom": 0, "magnetic_order": "none"}, "run_times": {"this_property": ["Our DFT code, r²SCAN single point with Bader charges (12 atoms, 360 k-points): 18 s on 16 vCPUs (AMD EPYC)."]}}